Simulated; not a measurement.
{"molecule": "Sc(SiH3)Cl2", "what": "How dichloro(silyl)scandium ionises, takes up an electron and breaks into ions, in the gas", "formula": "H3Cl2ScSi", "ligands": {"SiH3": "silyl"}, "about": "Each species is calculated as one molecule in vacuum, in its lowest form found. Molecules are chosen to fill series, and some have never been made.", "series": ["The ions of M(SiH3)Cl2, in the gas", "The ions of ScCl2X, in the gas", "The ions of Sc(SiH3)₃₋ₙClₙ, in the gas", "Ions by the loss of SiH3 from M(SiH3)Cl2, in the gas", "Ions by the loss of X from ScCl2X, in the gas", "Ions by the loss of Cl from M(SiH3)Cl2, in the gas", "Ions by the loss of Cl from ScCl2X, in the gas"], "method": {"program": "PySCF 2.15.1, with density fitting. Our own code converges most of its orbitals, by direct minimisation, moves the atoms, and does some of its sums in a faster order.", "structures": "Relaxed in ωB97X-D3(BJ) and def2-TZVP (def2-SVP on C and H past 12 atoms), with core potentials beyond Kr, and with diffuse s and p functions for an anion. Differences of its forces gave the harmonic vibrations. Hirshfeld's charges and spins rest on spherical, spin-restricted Hartree–Fock atoms in their ground configurations, with fractional fillings.", "search": "A neutral's shapes, conformers and spins were searched with the learned potential OrbMol-v2, and then with DFT. Each ion was relaxed in its likely spins, first in def2-SVP, from the neutral's structure, from forms that the potential proposed and, with up to 8 atoms, from stretched and bent ones. It's the lowest form that any start reached, even if its bonds changed. Other isomers weren't searched for, and may lie lower. For Sc(SiH3)Cl⁺, a low form with other bonds that the search had passed over was then tried in ωB97M-V. Whatever its spin, such a further form is given only if, with the shared terms, it's over 0.05 eV below the first in ωB97M-V, and below it in another functional too.", "energies": "Differences of single points on those structures, with all electrons and scalar relativity (X2C), in x2c-TZVPPall with diffuse s, p and d functions (on H, x2c-TZVPall with a diffuse s). Each electronic state is the lowest found in ωB97X-D3(BJ), and the other methods start from it. Open shells are unrestricted, and so is a singlet where that was found to lower it. The main method is ωB97M-V, whose VV10 term is added after convergence, and B2GP-PLYP is a double hybrid. Each species has the spin that is lowest in ωB97M-V, unless all three other functionals put another lower. PBE0, and r²SCAN more so, tend to spread a hole or an extra electron too widely, which makes such ions too stable. An anion counts only if it holds its electron, in ωB97M-V and at its own structure, since the energy of one that doesn't depends on the basis.", "CCSD(T)": "On BHandHLYP's determinant of the same state, in x2c-QZVPPall with diffuse s to f functions (on H, x2c-TZVPPall with diffuse s and p). The empty orbitals are cut to the natural ones with fillings over about 10⁻⁴, and MP2 adds the rest. The valence is correlated, with the outer core of groups 1 to 12 and the filled d shell of groups 13 and 14. It isn't extrapolated to a complete basis.", "shared_terms": "Every method's value includes the same spin–orbit shift, from two-component X2C with Boettger's screening, in a split-valence basis, with 30% exact and 70% non-collinear Slater exchange, whose spin part is scaled where a transition metal's spin would otherwise change. In tests that scaling itself lowered a state by up to 0.14 eV (2% of an ionisation energy), and which states had it isn't recorded. The shift can also miss much of a degenerate level's lowering, which matters most in small radicals of heavy metals. Adiabatic values and thresholds are for 0 K, with the same unscaled zero-point energies. Vertical ones have none. An affinity is positive where the anion lies below the neutral.", "neutrals_whose_search_was_refined_in_PBE0-D3(BJ)_in_dft": ["Sc(SiH3)Cl2", "ScCl2", "SiH3"]}, "checks_against_measurements": ["On 24 measured vertical ionisation energies of transition metals' compounds (d⁰ and d¹⁰ halides and oxides, metallocenes and two carbonyls), ωB97M-V is off by a mean of 0.22 eV (2.3%), which passes the limit of 5% that was set beforehand, as do its trends. It had no case like this one, so this counts as unchecked.", "On 23 measured adiabatic ionisation energies of transition metals' compounds (small oxides, carbonyls, Cp compounds and three monofluorides), ωB97M-V is off by a mean of 0.22 eV (2.9%), which passes the limit of 5% that was set beforehand, as do its trends. It had no case like this one, so this counts as unchecked.", "On 36 measured adiabatic electron affinities of transition metals' compounds (mostly oxides and carbonyls, with only two halides), ωB97M-V is off by a mean of 0.20 eV (9.8%), which passes the limit of 12% that was set beforehand, as do its trends. It had no case like this one, so this counts as unchecked.", "On 14 measured vertical detachment energies (two thirds of them of metal halides' closed-shell anions), ωB97M-V is off by a mean of 0.13 eV (2.7%), but that is too few to judge. It gave no value for 1 more. Its mean signed error is -2.0%, and its largest is 0.22 eV. Its differences between related molecules are 17% off, and 5 of the 5 that are clearly not zero have the right sign. The other methods' mean errors are PBE0-D3(BJ) 11.1% on 14, r²SCAN-D4 15.0% on 14, B2GP-PLYP-D3(BJ) 5.4% on 14, CCSD(T) 1.2% on 14.", "On 16 measured thresholds of dissociative ionisation (of halomethanes, three hydrides and three carbonyls), ωB97M-V is off by a mean of 0.25 eV (2.1%), which passes the limit of 3% that was set beforehand, as do its trends. It had no case like this one, so this counts as unchecked.", "Vertical affinities and the other thresholds have no check of their own."], "check_of_the_search": "120 of these molecules, of up to 25 atoms, were drawn at random and calculated again from other starts, with twice the search. Of 63 main-group ones, 59 kept their ionisation energies and adiabatic affinity within 0.05 eV (about 0.5% of an ionisation energy), and in 1 a value changed by over 0.2 eV or only one search found the ion. Of 57 with a transition metal, 54 kept their ionisation energies and adiabatic affinity within 0.05 eV (about 0.5% of an ionisation energy), and in none a value changed by over 0.2 eV or only one search found the ion.", "check_in_a_second_code": "Psi4 1.11 repeated ωB97M-V's single points for 56 small molecules drawn at random, from its own first guess and with no search for the electronic state. Of 99 adiabatic ionisation energies and affinities, 88 agree within 0.02 eV (about 0.2% of an ionisation energy, or 1% of an affinity), and 9 differ by over 0.1 eV. In 8 of those Psi4's total energies are the higher, as they would be if it stopped in a higher state. The median difference is 0.3 meV. ", "doubts": ["Some of these results are doubtful; see the notes after them."], "ionisation": {"vertical_ionisation_energy": {"eV": {"ωB97M-V": 9.34, "PBE0-D3(BJ)": 9.12, "r²SCAN-D4": 8.97, "B2GP-PLYP-D3(BJ)": 9.17, "CCSD(T)": 9.28}, "agreement": "They agree on its sign, and span 0.37 eV (4% of ωB97M-V's).", "of_which_eV": {"spin–orbit": 0.0}}, "adiabatic_ionisation_energy": {"the_ion_is": "rearranged", "eV": {"ωB97M-V": 7.81, "PBE0-D3(BJ)": 7.92, "r²SCAN-D4": 7.98, "B2GP-PLYP-D3(BJ)": 8.03, "CCSD(T)": 8.2}, "agreement": "They agree on its sign, and span 0.39 eV (5% of ωB97M-V's).", "of_which_eV": {"zero-point": 0.08, "spin–orbit": 0.0}}, "the_ion's_relaxation_from_the_neutral's_structure_in_ωB97M-V_eV": -1.61, "the_orbital_that_is_emptied_in_ωB97M-V": {"percent_on": {"Si 3p": 60, "Sc 3d": 11, "H 1s": 10, "Sc 4s": 7, "beyond the free atoms' filled and partly filled shells": 7}, "rms_radius_Å": 1.7, "without_that_electron_it_is_a": "doublet"}, "notes": ["Sc(SiH3)Cl2⁺ has 1 new Sc–H contact at a bonding distance (2.14 Å) and 1 new Si–Cl contact at a bonding distance (2.11 Å).", "A spectrum is unlikely to show the adiabatic value, since that form is so unlike the neutral, and a barrier may lie between them.", "In the search's def2-SVP, the lowest form with the neutral's bonds is a doublet 0.8 eV higher, which may not be a minimum."]}, "attachment": {"vertical_electron_affinity": {"eV": {"ωB97M-V": 1.65, "PBE0-D3(BJ)": 1.64, "r²SCAN-D4": 1.64, "B2GP-PLYP-D3(BJ)": 1.54, "CCSD(T)": 1.56}, "agreement": "They agree on its sign, and span 0.11 eV (7% of ωB97M-V's).", "of_which_eV": {"spin–orbit": 0.0}}, "adiabatic_electron_affinity": {"eV": {"ωB97M-V": 1.99, "PBE0-D3(BJ)": 1.93, "r²SCAN-D4": 1.92, "B2GP-PLYP-D3(BJ)": 1.83, "CCSD(T)": 1.83}, "agreement": "They agree on its sign, and span 0.16 eV (8% of ωB97M-V's).", "of_which_eV": {"zero-point": 0.04, "spin–orbit": 0.0}}, "anion's_vertical_detachment_energy": {"eV": {"ωB97M-V": 2.24, "PBE0-D3(BJ)": 2.18, "r²SCAN-D4": 2.13, "B2GP-PLYP-D3(BJ)": 2.09, "CCSD(T)": 2.09}, "agreement": "They agree on its sign, and span 0.15 eV (7% of ωB97M-V's).", "of_which_eV": {"spin–orbit": 0.0}}, "the_ion's_relaxation_from_the_neutral's_structure_in_ωB97M-V_eV": -0.3, "the_extra_electron's_orbital_in_the_relaxed_anion_in_ωB97M-V": {"percent_on": {"Sc 3d": 62, "Sc 4s": 20, "beyond the free atoms' filled and partly filled shells": 18}, "rms_radius_Å": 1.5, "without_that_electron_it_is_a": "singlet"}}, "breaking": {"a_threshold_is": "The least energy that an electron has to bring, for two parts at rest in their lowest forms. An ion can appear later than that, since no barrier or rate of breaking is calculated, and attachment happens only at the molecule's resonances, which aren't calculated either. A negative threshold means that the step gives out energy. To break a bond into neutrals or an ion pair, an electron usually has to excite the molecule first, which can take several eV more than the energy given. Only the breaks that are listed were calculated, and another, such as one within a ligand or the loss of H2 or HX, may need less.", "breaks": [{"parts": [{"species": "ScCl2", "name": "scandium dichloride", "spins": {"ScCl2": "doublet", "ScCl2⁺": "singlet", "ScCl2⁻": "singlet"}, "in_ωB97M-V_eV": {"adiabatic ionisation energy": 7.17, "adiabatic electron affinity": 1.57}}, {"species": "SiH3", "name": "silyl radical", "spins": {"SiH3": "doublet", "SiH3⁺": "singlet", "SiH3⁻": "singlet"}, "in_ωB97M-V_eV": {"adiabatic ionisation energy": 7.97, "adiabatic electron affinity": 1.45}}], "thresholds": [{"bond dissociation energy at 0 K": "Sc(SiH3)Cl2 → ScCl2 + SiH3", "eV": {"ωB97M-V": 2.35, "PBE0-D3(BJ)": 2.43, "r²SCAN-D4": 2.32, "B2GP-PLYP-D3(BJ)": 2.52, "CCSD(T)": 2.68}, "agreement": "They agree on its sign, and span 0.36 eV (15% of ωB97M-V's).", "of_which_eV": {"zero-point": -0.07, "spin–orbit": 0.0}}, {"dissociative ionisation": "e⁻ + Sc(SiH3)Cl2 → ScCl2⁺ + SiH3 + 2 e⁻", "eV": {"ωB97M-V": 9.52, "PBE0-D3(BJ)": 9.44, "r²SCAN-D4": 9.25, "B2GP-PLYP-D3(BJ)": 9.54, "CCSD(T)": 9.6}, "agreement": "They agree on its sign, and span 0.35 eV (4% of ωB97M-V's).", "of_which_eV": {"zero-point": -0.06, "spin–orbit": 0.0}, "dissociation_energy_of_Sc(SiH3)Cl2⁺_into_these_in_ωB97M-V_eV": 1.72}, {"dissociative ionisation": "e⁻ + Sc(SiH3)Cl2 → ScCl2 + SiH3⁺ + 2 e⁻", "eV": {"ωB97M-V": 10.33, "PBE0-D3(BJ)": 10.65, "r²SCAN-D4": 10.66, "B2GP-PLYP-D3(BJ)": 10.54, "CCSD(T)": 10.78}, "agreement": "They agree on its sign, and span 0.45 eV (4% of ωB97M-V's).", "of_which_eV": {"zero-point": -0.05, "spin–orbit": 0.0}, "dissociation_energy_of_Sc(SiH3)Cl2⁺_into_these_in_ωB97M-V_eV": 2.52}, {"dissociative attachment": "e⁻ + Sc(SiH3)Cl2 → ScCl2⁻ + SiH3", "eV": {"ωB97M-V": 0.79, "PBE0-D3(BJ)": 0.93, "r²SCAN-D4": 0.88, "B2GP-PLYP-D3(BJ)": 0.9, "CCSD(T)": 0.92}, "agreement": "They agree on its sign, and span 0.14 eV (18% of ωB97M-V's).", "of_which_eV": {"zero-point": -0.08, "spin–orbit": 0.0}, "dissociation_energy_of_Sc(SiH3)Cl2⁻_into_these_in_ωB97M-V_eV": 2.77}, {"dissociative attachment": "e⁻ + Sc(SiH3)Cl2 → ScCl2 + SiH3⁻", "eV": {"ωB97M-V": 0.91, "PBE0-D3(BJ)": 1.11, "r²SCAN-D4": 1.05, "B2GP-PLYP-D3(BJ)": 1.28, "CCSD(T)": 1.31}, "agreement": "They agree on its sign, and span 0.40 eV (44% of ωB97M-V's).", "of_which_eV": {"zero-point": -0.13, "spin–orbit": 0.0}, "dissociation_energy_of_Sc(SiH3)Cl2⁻_into_these_in_ωB97M-V_eV": 2.89}, {"ion pair": "e⁻ + Sc(SiH3)Cl2 → ScCl2⁺ + SiH3⁻ + e⁻", "eV": {"ωB97M-V": 8.08, "PBE0-D3(BJ)": 8.13, "r²SCAN-D4": 7.98, "B2GP-PLYP-D3(BJ)": 8.29, "CCSD(T)": 8.23}, "agreement": "They agree on its sign, and span 0.31 eV (4% of ωB97M-V's).", "of_which_eV": {"zero-point": -0.11, "spin–orbit": 0.0}}]}, {"parts": [{"species": "Sc(SiH3)Cl", "name": "chloro(silyl)scandium", "spins": {"Sc(SiH3)Cl": "doublet", "Sc(SiH3)Cl⁺": "singlet", "Sc(SiH3)Cl⁻": "singlet"}, "in_ωB97M-V_eV": {"adiabatic ionisation energy, to Sc(SiH3)Cl⁺ (rearranged)": 6.68, "adiabatic electron affinity": 1.47}, "notes": ["Sc(SiH3)Cl⁺ has 1 new Sc–H contact at a bonding distance (2.02 Å).", "In the search's def2-SVP, the lowest form with the neutral's bonds is a singlet 0.2 eV higher, which may not be a minimum."]}, {"species": "Cl", "name": "chlorine atom", "spins": {"Cl": "doublet", "Cl⁺": "triplet", "Cl⁻": "singlet"}, "in_ωB97M-V_eV": {"adiabatic ionisation energy": 12.99, "adiabatic electron affinity": 3.59}}], "thresholds": [{"bond dissociation energy at 0 K": "Sc(SiH3)Cl2 → Sc(SiH3)Cl + Cl", "eV": {"ωB97M-V": 5.11, "PBE0-D3(BJ)": 5.19, "r²SCAN-D4": 5.36, "B2GP-PLYP-D3(BJ)": 5.32, "CCSD(T)": 5.42}, "agreement": "They agree on its sign, and span 0.31 eV (6% of ωB97M-V's).", "of_which_eV": {"zero-point": -0.05, "spin–orbit": -0.04}}, {"dissociative ionisation": "e⁻ + Sc(SiH3)Cl2 → Sc(SiH3)Cl⁺ (rearranged) + Cl + 2 e⁻", "eV": {"ωB97M-V": 11.8, "PBE0-D3(BJ)": 11.76, "r²SCAN-D4": 11.74, "B2GP-PLYP-D3(BJ)": 11.86, "CCSD(T)": 11.93}, "agreement": "They agree on its sign, and span 0.19 eV (2% of ωB97M-V's).", "of_which_eV": {"zero-point": -0.03, "spin–orbit": -0.04}, "dissociation_energy_of_Sc(SiH3)Cl2⁺_into_these_in_ωB97M-V_eV": 3.99}, {"dissociative ionisation": "e⁻ + Sc(SiH3)Cl2 → Sc(SiH3)Cl + Cl⁺ + 2 e⁻", "eV": {"ωB97M-V": 18.1, "PBE0-D3(BJ)": 18.17, "r²SCAN-D4": 18.39, "B2GP-PLYP-D3(BJ)": 18.2, "CCSD(T)": 18.32}, "agreement": "They agree on its sign, and span 0.29 eV (2% of ωB97M-V's).", "of_which_eV": {"zero-point": -0.05, "spin–orbit": -0.01}, "dissociation_energy_of_Sc(SiH3)Cl2⁺_into_these_in_ωB97M-V_eV": 10.29}, {"dissociative attachment": "e⁻ + Sc(SiH3)Cl2 → Sc(SiH3)Cl⁻ + Cl", "eV": {"ωB97M-V": 3.65, "PBE0-D3(BJ)": 3.77, "r²SCAN-D4": 3.86, "B2GP-PLYP-D3(BJ)": 3.87, "CCSD(T)": 3.81}, "agreement": "They agree on its sign, and span 0.22 eV (6% of ωB97M-V's).", "of_which_eV": {"zero-point": -0.09, "spin–orbit": -0.04}, "dissociation_energy_of_Sc(SiH3)Cl2⁻_into_these_in_ωB97M-V_eV": 5.63}, {"dissociative attachment": "e⁻ + Sc(SiH3)Cl2 → Sc(SiH3)Cl + Cl⁻", "eV": {"ωB97M-V": 1.53, "PBE0-D3(BJ)": 1.68, "r²SCAN-D4": 1.79, "B2GP-PLYP-D3(BJ)": 1.81, "CCSD(T)": 1.9}, "agreement": "They agree on its sign, and span 0.37 eV (24% of ωB97M-V's).", "of_which_eV": {"zero-point": -0.05, "spin–orbit": 0.0}, "dissociation_energy_of_Sc(SiH3)Cl2⁻_into_these_in_ωB97M-V_eV": 3.52}, {"ion pair": "e⁻ + Sc(SiH3)Cl2 → Sc(SiH3)Cl⁺ (rearranged) + Cl⁻ + e⁻", "eV": {"ωB97M-V": 8.21, "PBE0-D3(BJ)": 8.24, "r²SCAN-D4": 8.17, "B2GP-PLYP-D3(BJ)": 8.35, "CCSD(T)": 8.4}, "agreement": "They agree on its sign, and span 0.23 eV (3% of ωB97M-V's).", "of_which_eV": {"zero-point": -0.03, "spin–orbit": 0.0}}]}], "notes": ["In ωB97M-V the lowest dissociative ionisation here is e⁻ + Sc(SiH3)Cl2 → ScCl2⁺ + SiH3 + 2 e⁻, at 9.52 eV. It's the lowest in the other methods too.", "In ωB97M-V the lowest dissociative attachment here is e⁻ + Sc(SiH3)Cl2 → ScCl2⁻ + SiH3, at 0.79 eV. It's the lowest in the other methods too."]}, "structures": [{"species": "Sc(SiH3)Cl2", "spin": "singlet", "in_ωB97X-D3(BJ)": {"parts": [{"part": "Sc", "count": 1, "Hirshfeld_charge_e": 0.65}, {"part": "SiH3", "count": 1, "distances_Å": {"Sc–Si": 2.68}, "Hirshfeld_charge_e": -0.17}, {"part": "Cl", "count": 2, "distances_Å": {"Sc–Cl": 2.272}, "Hirshfeld_charge_e": -0.24}], "angles_degrees": {"Cl–Sc–Cl": [129], "Cl–Sc–Si": [115, 116]}, "zero_point_energy_eV": 0.712, "harmonic_wavenumbers_cm⁻¹": "49 52 71 81 290 305 343 418 504 870 951 955 2189 2201 2208", "atoms_Å": "Sc 0.000 0.000 0.000; Si -2.094 0.609 1.557; H -1.648 0.862 2.960; H -2.828 1.831 1.121; H -3.097 -0.494 1.632; Cl 0.805 1.688 -1.291; Cl 0.801 -2.112 0.247"}}, {"species": "Sc(SiH3)Cl2⁺", "spin": "doublet", "⟨S²⟩_in_ωB97M-V": 0.75, "starts_relaxed": {"by the learned potential": 22, "by DFT": 9}, "in_ωB97X-D3(BJ)": {"parts": [{"part": "Sc", "count": 1, "Hirshfeld_charge_e": 0.72, "Hirshfeld_spin": 0.91}, {"part": "SiH3", "count": 1, "distances_Å": {"Sc–Si": 2.901}, "Hirshfeld_charge_e": 0.42, "Hirshfeld_spin": 0.06}, {"part": "Cl", "count": 1, "distances_Å": {"Sc–Cl": 2.253}, "Hirshfeld_charge_e": -0.2, "Hirshfeld_spin": 0.01}, {"part": "Cl", "count": 1, "distances_Å": {"Sc–Cl": 2.574}, "Hirshfeld_charge_e": 0.06, "Hirshfeld_spin": 0.03}], "angles_degrees": {"Cl–Sc–Cl": [114], "Cl–Sc–Si": [45, 95]}, "zero_point_energy_eV": 0.795, "harmonic_wavenumbers_cm⁻¹": "45 58 159 246 291 462 500 616 734 903 932 1134 2020 2345 2378", "atoms_Å": "Sc 0.000 0.000 0.000; Si -2.688 -0.560 0.936; H -2.541 -0.710 2.385; H -1.984 0.684 0.418; H -4.035 -0.589 0.360; Cl 0.792 0.552 2.035; Cl -1.544 -2.059 -0.019"}}, {"species": "Sc(SiH3)Cl2⁻", "spin": "doublet", "⟨S²⟩_in_ωB97M-V": 0.75, "starts_relaxed": {"by the learned potential": 22, "by DFT": 7}, "in_ωB97X-D3(BJ)": {"parts": [{"part": "Sc", "count": 1, "Hirshfeld_charge_e": 0.19, "Hirshfeld_spin": 0.94}, {"part": "SiH3", "count": 1, "distances_Å": {"Sc–Si": 2.8}, "Hirshfeld_charge_e": -0.41, "Hirshfeld_spin": 0.03}, {"part": "Cl", "count": 2, "distances_Å": {"Sc–Cl": 2.395}, "Hirshfeld_charge_e": -0.39, "Hirshfeld_spin": 0.02}], "angles_degrees": {"Cl–Sc–Cl": [124], "Cl–Sc–Si": [118]}, "zero_point_energy_eV": 0.677, "harmonic_wavenumbers_cm⁻¹": "20 65 71 80 241 296 314 339 394 892 968 969 2082 2089 2097", "atoms_Å": "Sc 0.000 0.000 0.000; Si -2.150 0.162 1.787; H -2.220 1.380 2.675; H -3.536 0.158 1.186; H -2.271 -0.950 2.801; Cl 1.346 1.950 -0.347; Cl 0.391 -2.098 -1.087"}}], "notes_on_the_results": {"doubts": ["ωB97M-V is 0.45 eV from CCSD(T) for e⁻ + Sc(SiH3)Cl2 → ScCl2 + SiH3⁺ + 2 e⁻ (and over 0.35 eV for the adiabatic ionisation energy and 2 more thresholds), so the main value is unsure.", "In the reference determinant of CCSD(T), ScCl2⁻ is a mixture of spins (⟨S²⟩ is 0.34, against 0.00 for a pure singlet), which makes CCSD(T) less sure.", "In ωB97M-V, Sc(SiH3)Cl⁻ is a mixture of spins (⟨S²⟩ is 0.23, against 0.00 for a pure singlet), and no energy is corrected for that."]}, "run_times": ["ωB97X-D3(BJ) relaxations of a neutral species, with its vibrations, and its single points in four functionals and with spin–orbit coupling, and its ions at that structure, its Hartree–Fock orbitals and its dipole in small fields, in PySCF, 5 runs (1 to 7 atoms): 20 to 792 s each on 4 vCPUs (AMD EPYC, Intel Xeon).", "CCSD(T) in a quadruple-zeta basis, in PySCF, 12 runs (3 to 7 atoms): 39 to 1,202 s each on 8 vCPUs (AMD EPYC, Intel Xeon).", "search over the ions' shapes, conformers and spins, with the learned potential OrbMol-v2, 4 runs (3 to 7 atoms): 14 to 35 s each on 4 vCPUs (AMD EPYC).", "ωB97X-D3(BJ) relaxations of a cation, with its vibrations, and its single points in four functionals and with spin–orbit coupling, in PySCF, 5 runs (1 to 7 atoms): 14 to 1,138 s each on 4 vCPUs (AMD EPYC, Intel Xeon).", "ωB97X-D3(BJ) relaxations of an anion, with its vibrations, and its single points in four functionals and with spin–orbit coupling, in PySCF, 5 runs (1 to 7 atoms): 13 to 1,043 s each on 4 vCPUs (AMD EPYC).", "CCSD(T) in a quadruple-zeta basis, in PySCF, 6 runs (1 to 4 atoms): 6 to 25 s each on 4 vCPUs (AMD EPYC).", "search over shapes, conformers and spins, with the learned potential OrbMol-v2 (6 atoms): 19 s on 4 vCPUs (Intel Xeon).", "ωB97X-D3(BJ) relaxations of a cation, with a single point in ωB97M-V, in PySCF (6 atoms): 35 s on 4 vCPUs (AMD EPYC)."]}